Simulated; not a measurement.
{"property": "capture of carriers at a defect's level", "host": "β-Si₃N₄", "formula": "Si3N4", "space_group": "P6_3/m", "defect": "an interstitial Ti", "symbol": "Ti_i", "level": "(0/-1)", "method": "Every value is calculated by DFT, and not measured, in our plane-wave PAW DFT code. Each is under its method's name: the screened hybrid HSE06; DD-r²SCAN, which is r²SCAN with a share of 1/ε∞ = 0.248 of unscreened exact exchange; the middle-range hybrid HISS; or plain r²SCAN, whose gap is too narrow. The cell has 168 sites, on r²SCAN's lattice, with one mean-value k-point and smooth cutoffs centred on 480 eV (HSE06 and HISS) and 510 eV (DD-r²SCAN and r²SCAN). Each charge's start came from a search of many sites, shapes and spins in r²SCAN and HSE06. HSE06 relaxed those starts. To find two states that a downhill path joins, one charge's structure is then given the other charge and relaxed. Each method relaxed both states at those spins, and followed each along the line through the minima, with closed shells kept unpolarised. Lower electronic states were searched for at both minima's structures, and not at the other points. The points take a looser SCF tolerance than the default, which moved a test's energy by under 0.2 meV. Where the carrier leaves its orbital on the defect, the difference of the two curves is extended as a straight line. Levels have Kumagai and Oba's correction (Phys. Rev. B 89, 195205), and count from that method's own band edges. The ions beyond the cell are added, as a second vibration that a point charge displaces, to the relaxation energies, Huang–Rhys factors, light, barriers and cross-sections. Cross-sections follow Alkauskas, Yan and Van de Walle (Phys. Rev. B 90, 075202), on each method's anharmonic curves. All take HSE06's electron–phonon coupling with the bands within 26 meV of the edge, uncorrected for the cell's charge, and a point charge's Sommerfeld factor at HSE06's harmonic mean mass. That analysis is by our own code. There is no spin–orbit coupling, dispersion term, vibrational entropy or narrowing of the gap by vibrations.", "lab_check": {"result": "This kind missed most of the marks that were set before it was compared with measurements. Only its levels passed. The figures are HSE06's, mostly for Si, Ge and GaN, and no gate oxide or silicon nitride was checked.", "levels": "Passed in HSE06 and DD-r²SCAN, and missed in the other two. 55 of 57 were found, and missed by 0.13 eV on average (10% of the gap), and by up to 0.67. DD-r²SCAN's missed by 0.13, HISS's by 0.18 and r²SCAN's by 0.28. Differences within a host missed by 0.14 eV, which is 90% of their mean size, though those over 0.2 eV had the right sign in 93% of pairs. The only three in oxides (Ga₂O₃ and ZnO) were all about 0.4 eV too shallow (34 to 71% of their depth). HSE06's gaps of GaN and AlN are 8% too narrow, and the other hybrids' 5 to 16% too wide. Oxides' gaps may be further off.", "relaxation_energies": "Missed. 20 were too large by 0.17 eV on average (53% of the measured mean), as an offset and not a factor, and the other hybrids' were larger still. In GaN about 0.07 eV of that comes from how the measured ones are defined. Changes within a host were good to 28%, and those over 0.1 eV had the right sign in 96% of pairs. Ten phonon energies were 37% too low, largely as they leave out the ions beyond the cell.", "light": "Missed. All 16 energies were too low, by 0.45 eV on average (17%; DD-r²SCAN's missed by 12% and HISS's by 11%) and by up to 1.3 in ZnO, though changes over 0.2 eV within a host all had the right sign. Ten widths in GaN were within 11% on average, but their order was unreliable.", "cross_sections": "Missed badly. 30 of 44 got a value. The 16 that release under three times their relaxation energy were off by a median factor of 10, and by up to 10⁵. The other 14 were off by a median factor of about 6,000, and by up to 10¹⁰ or more, nearly all too low, as were all 7 at attractive centres.", "barriers": "Missed. The cross-sections' own had a value for only 11, which missed by 0.02 eV on average, or as much as their size. Of the 16 classical barriers on the curves, 8 were under 0.1 eV, and the rest were 0.12 to 2.3 eV. So a high barrier or a small cross-section here doesn't show that the real capture is slow."}, "known_error": "A random sample, of 69 levels of 25 defects, was repeated in HSE06 in a cell about twice as large, at one k-point. In gaps over 2 eV the levels moved by 0.3% of the gap on average, the relaxation energies by 1.5% of their mean and the barriers by 5% of theirs. In narrower gaps those were 1.3%, 7% and 27%, the last mostly in a few cases. Cross-sections typically moved under twofold, but at worst by over 10⁵ (in Ge). By the later, fuller set of those repeats, about one in nine distances between the minima, and one in seven Huang–Rhys factors, moved by 10% or more. Searching 26 crossings in all coordinates changed their barriers by about 20% of their mean, and lowered 5 by over 0.1 eV. In a small cell, VASP's HSE06 repeated 172 sums of the two relaxation energies to 0.3% of their mean in the wider gaps, and to 0.5% in the narrower. In one more it ended in another electronic state, and was 55% higher. A barrier that rests on an extended curve is rough. Searching 47 defects again, with three times the random moves, found a state that was over 0.1 eV lower at 5 of their 154 stable charges (3%), all in oxides.", "definitions": "Q is the mass-weighted distance along the straight line from the higher charge's minimum (x = 0) to the lower's (x = 1). A charge's relaxation energy is its energy at the other's structure above its own minimum. Its phonon energy is from the cell's curvature along Q about that minimum, and its Huang–Rhys factor counts the phonons in its relaxation. A barrier on the curves is the least classical energy at which the two states meet, with the carrier at its band's edge. Tunnelling or a crossing off the line can make a real activation energy far lower, and a repulsive centre's field adds to it. Marcus's is (released − λ)²/4λ, for the mean relaxation energy λ, where the two are within twofold. A capture is inverted if it releases more than the final charge's relaxation energy. Light's energies are vertical ones, between the level and that band's edge. They're given where they lie in the gap and both charges keep the carrier on the defect, and don't show that it glows. A width is at half height, for a Gaussian. It takes one vibration along the line for all those in the cell, and so is narrower than they would give wherever soft and stiff ones both take part. A cross-section is for direct capture by many phonons alone, into one final structure, and is the coefficient over √(3kT/m), with the density-of-states mass. It leaves out capture through excited or hydrogen-like states, other vibrations, Auger capture and light, so a real one can be far larger. The carrier is taken to be in its band, though many oxides trap holes by themselves. A host's atom between the sites, with an empty site beside it, has sometimes just swung aside by about 1 Å, with its bonds whole. A small v is a vacancy.", "notes_with_values_in_HSE06_unless_they_name_another_method": ["Some of these results are doubtful; see the notes after them."], "band_gap_eV": {"HSE06": 5.77, "DD-r²SCAN": 6.95, "HISS": 6.62, "r²SCAN": 4.99}, "level_above_valence_band_eV": {"HSE06": 3.67, "DD-r²SCAN": 4.41, "HISS": 4.41, "r²SCAN": 2.99}, "distance_between_the_minima_u½Å": {"HSE06": 2.78, "DD-r²SCAN": 3.09, "HISS": 2.97, "r²SCAN": 2.81}, "longest_move_of_an_atom_Å": {"HSE06": 0.36, "DD-r²SCAN": 0.4, "HISS": 0.4, "r²SCAN": 0.36}, "part_of_each_relaxation_energy_from_ions_beyond_the_cell_eV": 0.21, "states": [{"charge": 0, "net_spin_μB": 2, "structure_in_HSE06": "One Si lies between the sites, with 2 N at 1.95 Å and 1 Ti at 2.50 Å. One Ti lies 0.46 Å from a 4-fold site of Si, with 5 N at 1.90 to 2.51 Å and 1 Si at 2.50 Å. Those two atoms are 2.50 Å apart.", "relaxation_energy_eV": {"HSE06": 1.05, "DD-r²SCAN": 1.09, "HISS": 0.99, "r²SCAN": 0.99}, "phonon_energy_meV": {"HSE06": 33, "DD-r²SCAN": 37, "HISS": 33, "r²SCAN": 32}, "Huang_Rhys_factor": {"HSE06": 28.0, "DD-r²SCAN": 26.0, "HISS": 26.0, "r²SCAN": 26.0}}, {"charge": -1, "net_spin_μB": 1, "structure_in_HSE06": "One Si lies between the sites, with 2 N at 1.96 to 2.00 Å and 1 Ti at 2.38 Å. One Ti lies 0.57 Å from a 4-fold site of Si, with 5 N at 1.88 to 2.46 Å and 1 Si at 2.38 Å. Those two atoms are 2.38 Å apart.", "relaxation_energy_eV": {"HSE06": 0.8, "DD-r²SCAN": 0.8, "HISS": 0.84, "r²SCAN": 0.8}, "phonon_energy_meV": {"HSE06": 31, "DD-r²SCAN": 34, "HISS": 35, "r²SCAN": 32}, "Huang_Rhys_factor": {"HSE06": 21.0, "DD-r²SCAN": 19.0, "HISS": 20.0, "r²SCAN": 20.0}}], "electron_capture": {"reaction": "Ti_i(0) + e⁻ → Ti_i(-1)", "centre": "neutral", "energy_released_eV": {"HSE06": 2.1, "DD-r²SCAN": 2.54, "HISS": 2.21, "r²SCAN": 2.0}, "barrier_rests_on_an_extended_curve_in": "HISS", "Marcus's_barrier_eV": {"HSE06": 0.37, "DD-r²SCAN": 0.67, "HISS": 0.46, "r²SCAN": 0.34}, "emitted_light_eV": {"HSE06": 1.3, "DD-r²SCAN": 1.74, "HISS": 1.38, "r²SCAN": 1.2}, "its_width_at_0_K_eV": {"HSE06": 0.44, "DD-r²SCAN": 0.44, "r²SCAN": 0.44}, "absorbed_light_that_frees_the_carrier_eV": {"HSE06": 3.15, "DD-r²SCAN": 3.63, "HISS": 3.21, "r²SCAN": 2.99}, "doubts_on_the_cross_section": "With the coupling at Ti_i(0) instead, HSE06 gives 1.3e-20 cm².", "direct_multiphonon_cross_section_at_300_K_cm²": {"HSE06": 2.7e-19, "DD-r²SCAN": 5.2e-22, "HISS": 2.1e-17, "r²SCAN": 1.1e-18}, "its_range_among_the_hybrids_in_decades": 4.6, "in_HSE06": {"coupling_eV_per_u½Å": 0.052, "coupling_taken_at": "Ti_i(-1)", "Sommerfeld_factor_at_300_K": 1.0, "coefficient_at_300_K_cm³_per_s": 3.7e-12, "cross_section_cm²": {"150 K": 2.4e-19, "450 K": 3.9e-19}, "its_activation_energy_near_300_K_eV": 0.01}}, "hole_capture": {"reaction": "Ti_i(-1) + h⁺ → Ti_i(0)", "centre": "attractive", "energy_released_eV": {"HSE06": 3.67, "DD-r²SCAN": 4.41, "HISS": 4.41, "r²SCAN": 2.99}, "barrier_rests_on_an_extended_curve_in": "HSE06 and r²SCAN", "barrier_on_the_curves_eV": {"HSE06": "over 2.5", "DD-r²SCAN": "over 2.5", "HISS": "over 2.5"}, "Marcus's_barrier_eV": {"HSE06": 2.03, "DD-r²SCAN": "over 2.5", "HISS": "over 2.5", "r²SCAN": 1.22}, "emitted_light_eV": {"HSE06": 2.61, "DD-r²SCAN": 3.32, "HISS": 3.42, "r²SCAN": 2.0}, "its_width_at_0_K_eV": {"HSE06": 0.53, "DD-r²SCAN": 0.52, "HISS": 0.51, "r²SCAN": 0.51}, "absorbed_light_that_frees_the_carrier_eV": {"HSE06": 4.46, "DD-r²SCAN": 5.21, "HISS": 5.25, "r²SCAN": 3.79}, "doubts_on_the_cross_section": "In HSE06 the capture releases over three times its relaxation energy, where one vibration gives far too little, and other routes usually take over. An attractive centre often captures much faster through its hydrogen-like states.", "direct_multiphonon_cross_section_at_300_K_cm²": {"HSE06": "under 1e-24", "DD-r²SCAN": "under 1e-24", "HISS": "under 1e-24", "r²SCAN": 3.4e-22}, "in_HSE06": {"coupling_eV_per_u½Å": 0.019, "coupling_taken_at": "Ti_i(0)", "Sommerfeld_factor_at_300_K": 21.0}}, "agreement_between_methods": {"the_level_lies": {"in the gap's upper half": "HSE06, DD-r²SCAN, HISS and r²SCAN"}, "the_lower_barrier_on_the_curves_is": {"the electron's": "HSE06, DD-r²SCAN, HISS and r²SCAN"}, "the_electron's_capture_is": {"inverted": "HSE06, DD-r²SCAN, HISS and r²SCAN"}, "the_hole's_capture_is": {"inverted": "HSE06, DD-r²SCAN, HISS and r²SCAN"}, "range_of_λ_among_the_hybrids_as_percent_of_its_mean": 3}, "atoms_in_HSE06": {"orbital_that_takes_the_carrier": "By Löwdin's projections at x = 0.5 and one k-point, which can make like atoms differ, it has 53% on Si1 (mostly p) and 23% on Ti1 (mostly d), and 1% on the half of the atoms that is furthest from the defect.", "bonds_and_near_distances_that_change_most_Å_from_0_to_-1": ["Si1–Ti1 2.499 → 2.376", "N4–Ti1 2.194 → 2.276", "Si1–N3 1.945 → 2.001", "N1–Ti1 1.903 → 1.957", "N5–Ti1 2.510 → 2.459", "Si2–N6 1.725 → 1.767"], "columns": "atom | place at x = 0, in Å from the defect's middle | move to x = 1, in Å | moments at x = 0 and 1, in μB | Bader charges likewise", "nearest_atoms": ["Si1 | -0.27 1.18 -0.33 | 0.09 -0.04 0.18 | 0.37 -0.04 | 1.07 0.66", "Ti1 | 0.27 -1.18 0.33 | 0.14 0.07 0.06 | 1.05 0.72 | 1.76 1.66", "N1 | -0.33 -2.97 0.14 | 0.00 0.07 0.02 | 0.03 0.02 | -2.23 -2.26", "N2 | 0.91 -0.37 1.94 | 0.15 -0.29 0.16 | 0.05 0.02 | -2.23 -2.27", "N3 | 0.70 -0.14 -1.39 | 0.03 -0.01 0.00 | 0.07 0.03 | -2.35 -2.33", "N4 | -1.65 -0.13 0.12 | 0.01 -0.01 0.02 | 0.05 0.00 | -2.36 -2.36", "N5 | 2.37 -2.55 0.19 | 0.01 -0.01 -0.01 | 0.01 0.01 | -2.37 -2.38", "Si2 | 2.23 0.65 1.70 | -0.13 -0.05 -0.10 | 0.04 0.08 | 3.19 3.05", "N6 | 3.57 -0.42 1.63 | -0.02 0.02 -0.03 | 0.00 0.01 | -2.40 -2.38"]}, "curves_in_HSE06": {"columns": "x | Q in u½Å | the cell's energy in eV above its own minimum, of Ti_i(0) | of Ti_i(-1). Brackets mark a point that the curve leaves out, as one charge's electrons are changing their state there or before it, and a dash one that wasn't obtained.", "points": ["-1.44 | -4.00 | 2.604 | 3.896", "-1.09 | -3.01 | 1.416 | 2.618", "-0.74 | -2.06 | 0.625 | 1.702", "-0.39 | -1.09 | 0.163 | 1.061", "0.00 | 0.00 | 0.000 | 0.592", "0.25 | 0.69 | 0.058 | 0.359", "0.50 | 1.39 | 0.222 | 0.176", "0.75 | 2.08 | 0.485 | 0.049", "1.00 | 2.78 | 0.846 | 0.000", "1.43 | 3.98 | 1.747 | 0.205", "1.72 | 4.78 | 2.582 | 0.636", "2.03 | 5.62 | 3.726 | 1.429", "2.33 | 6.46 | (5.194) | 2.625"]}, "host_crystal": {"primitive_cell_Å": ["0.0000 0.0000 -2.9061", "3.8027 -6.5865 0.0000", "-7.6055 0.0000 0.0000"], "supercell_matrix": [[0, 2, 1], [0, 1, -1], [-4, -1, 0]], "nearest_image_Å": 13.2, "means_over_directions_in_r²SCAN": {"optical_permittivity": 4.02, "static_permittivity": 7.75, "mean_longitudinal_optical_phonon_meV": 130}, "masses_of_one_band_and_valley_in_HSE06": {"electron": {"density_of_states": 0.71, "harmonic_mean": 0.47}, "hole": {"density_of_states": 1.0, "harmonic_mean": 0.96}}}, "notes_on_the_results": {"notes_with_values_in_HSE06_unless_they_name_another_method": ["This Ti_i(0) lies 0.94 eV above the lowest that was found at that charge, and so is metastable. The level between the two charges' lowest states is at 4.61 eV from the valence band's edge.", "In Ti_i(0) the added Ti has taken a site of Si, and the atom between the sites is the Si that it ousted.", "Ti_i(0) is never the lowest charge (a negative U), by at least 0.25 eV: +1 and -2 are equal at 4.77 eV from the valence band's edge.", "In Ti_i(-1) the added Ti has taken a site of Si, and the atom between the sites is the Si that it ousted.", "Ti_i(-1) is never the lowest charge (a negative U), by at least 0.09 eV: +1 and -2 are equal at 4.77 eV from the valence band's edge.", "In HISS the curves leave out one or more points at or between the minima, from where the energy or slope breaks from their trend, so barriers beyond that are less sure."]}, "run_times": ["HSE06 relaxation and search for lower electronic states in our DFT code, 4 runs (169 atoms): 23 to 39 s each on one H100.", "HSE06 in our DFT code: both charges' relaxations, the points of both curves, and the searches for lower electronic states (169 atoms): 229 s on one H100.", "HSE06 relaxation of the perfect supercell, and band edges in the primitive cell, in our DFT code (168 atoms): 27 s on one H200.", "HSE06 electron–phonon couplings with the band edges in our DFT code (169 atoms): 150 s on one H100.", "DD-r²SCAN in our DFT code: both charges' relaxations, the points of both curves, and the searches for lower electronic states (169 atoms): 292 s on one H100.", "DD-r²SCAN relaxation of the perfect supercell, and band edges in the primitive cell, in our DFT code (168 atoms): 17 s on one H200.", "HISS in our DFT code: both charges' relaxations, the points of both curves, and the searches for lower electronic states (169 atoms): 291 s on one H100.", "HISS relaxation of the perfect supercell, and band edges in the primitive cell, in our DFT code (168 atoms): 37 s on one H200.", "r²SCAN in our DFT code: both charges' relaxations, the points of both curves, and the searches for lower electronic states (169 atoms): 1,463 s on 32 vCPUs (AMD EPYC 9755).", "r²SCAN relaxation of the perfect supercell, and band edges in the primitive cell, in our DFT code (168 atoms): 12 s on 32 vCPUs (AMD EPYC)."]}